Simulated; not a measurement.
{"formula": "Cu2MnO5", "space_group": "C2/m", "property": "orbital make-up of the electronic states", "method": {"name": "r²SCAN+U (U = 3 eV on Cu and 1.7 eV on Mn), with Löwdin's projections of the states", "program": "our DFT code", "known_error": "In our tests on eleven compounds of Cr to Ni, VASP's U, which acts on other orbitals than our DFT code's, gave the d states 1 to 9 points more of the valence edge, in one made the lowest empty state another band's, and moved the d states' centre up by up to 0.4 eV and the anion's p down by up to 0.6 in the five where those were compared, while another choice of orbitals often changes a share by 10 to 60% of itself."}, "notes": ["Our DFT code projects the states on free atoms' orbitals, made orthogonal by Löwdin's method, and our own script averages over energy, so counts and shares are approximate.", "A shell's centre is the mean energy of the middle 80% of its filled states, over all its element's atoms, and its marks are the means around their 10% and 90% points. Its count includes its share of the bonds, so a formally empty shell has one too.", "What a shell has below the lowest energy that is counted, as in the 2s bands of N, O and F, is left out, so its count can be short.", "Energies are from the valence-band top, and states are counted down to −12 eV. A shell may have gaps between its marks, so its centre is a mean and needn't be a level. Weight in a distant band can pull a mark far out, and the centre too.", "The U lowers the filled states of the shell that it acts on and raises the empty ones, so these figures depend on its size.", "The shares of the highest filled and the lowest empty state are means over any states that are degenerate with them. Those within 0.3 eV can differ, since a flatter band nearby can outweigh that state.", "The rest of the states lies in shells that aren't named, such as most elements' outer s, or in no orbital, as between the atoms. Most metals' empty p shells aren't projected on, so their neighbours' counts and shares take in part of that weight.", "The remaining notes are on the crystal's structure and ground state.", "In our tests on ten oxides and oxychlorides of divalent Cu, the gap in r²SCAN with a U missed measured ones by 0.4 eV on average, and was from 1.0 too narrow to 0.4 too wide.", "r²SCAN+U can choose the wrong magnetic order, or give one to a crystal that really has none.", "Where Cu is beyond divalent, the gap and the moments can be false: r²SCAN with a U gave both to LaCuO₃, whose films are paramagnetic metals (Wang et al., arXiv:2504.07369, 2025)."], "caution": "The crystal's structure or ground state is in some doubt; see the notes after the results.", "values": {"filled_shells": {"Cu 3d": {"electrons_per_atom": 9.2, "centre_eV": -3.59, "lower_mark_eV": -5.9, "upper_mark_eV": -1.6}, "Mn 3d": {"electrons_per_atom": 4.8, "centre_eV": -4.97, "lower_mark_eV": -6.5, "upper_mark_eV": -1.6}, "O 2p": {"electrons_per_atom": 4.9, "centre_eV": -3.6, "lower_mark_eV": -6.2, "upper_mark_eV": -1.1}}, "shares_within_0.3_eV_of_the_valence_band_top_percent": {"O 2p": 59, "Cu 3d": 22, "Mn 3d": 14, "the rest": 5}, "shares_within_0.3_eV_of_the_conduction_band_bottom_percent": {"O 2p": 51, "Mn 3d": 39, "Cu 3d": 6, "the rest": 4}, "shares_of_the_highest_filled_state_percent": {"O 2p": 68, "Cu 3d": 26, "Mn 3d": 1, "the rest": 4}, "shares_of_the_lowest_empty_state_percent": {"O 2p": 51, "Mn 3d": 42, "Cu 3d": 3, "the rest": 4}}, "structure": {"cell": {"a": 9.431, "b": 6.394, "c": 8.128, "beta": 123.41}, "sites": [["Cu", "4e", 0.25, 0.25, 0], ["Cu", "4i", 0.0609, 0, 0.2064], ["Mn", "4i", 0.3821, 0, 0.6854], ["O", "4i", 0.1593, 0, 0.0338], ["O", "4i", 0.2804, 0, 0.446], ["O", "4i", 0.2692, 0, 0.7766], ["O", "8j", 0.0115, 0.2913, 0.7753]], "relaxed_in": "r²SCAN+U (U = 3 eV on Cu and 1.7 eV on Mn)", "starting_structure": "a calculated one from the Open Quantum Materials Database"}, "ground_state": {"method": "r²SCAN+U", "program": "our DFT code", "energy_above_hull_meV_per_atom": 192, "magnetic_order": "antiferromagnetic"}, "notes_on_the_results": {"notes": ["The remaining notes are on the crystal's structure and ground state.", "The electrons with a U may settle in several states, and this is the lowest that a search found in this cell."]}, "run_times": {"this_property": ["Our DFT code, r²SCAN+U single point with density of states (32 atoms, 108 k-points, 484-point k-mesh for the density of states, spin-polarised): 5.5 min on 16 vCPUs (AMD EPYC)."]}}